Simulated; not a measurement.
{"material": "amorphous Zr₅₆La₃₆Hf₈ oxide", "family": "amorphous high-κ oxides", "design": {"base": "Zr", "second": "Hf", "second_percent": 8, "third": "La", "third_percent": 36, "fourth": null, "fourth_percent": 0, "nitrogen": 0}, "nominal_atomic_percent": {"Hf": 2.84, "La": 12.77, "O": 64.54, "Zr": 19.86}, "method": "One cell of this glass, which learned potentials quenched from the melt and DFT then relaxed. One cell's values scatter about the glass's. Springs kept the hot anions from pairing. So fast a quench leaves more disorder than a real glass has, and the composition may really crystallise or unmix. VASP then calculated the cells in r²SCAN+rVV10 at one k-point, without spin. A cell counts as relaxed if no force is over 0.15 eV/Å. A learned potential proposes how the ions follow a strain or a field, and directions in which it slides are pinned. That can leave one cell's modulus a fifth too high. The moduli are Voigt's averages, an upper bound. Neighbours are counted within 1.32 times the cation's usual distance to its three nearest anions, and their means are over the cations. The mean bond length averages each kind of bond's median. The formation energy is from the elements' crystals and molecules, whose runs had their own cutoff and k-meshes, with no correction. The electrons' responses are plain r²SCAN's. The spectrum is of independent electrons on a finer mesh, with the empty bands raised by HSE06's shift. Tauc's line is fitted where α is 30,000 to 200,000 per cm, and no gap is given where it ends well below the cells' lowest transitions. The index is at 633 nm, from ε∞ in a finite field, with that spectrum's dispersion.", "check_against_measurements": {"summary": "Against measurements on dense films and bulk glasses of oxides and oxynitrides, this method's mean error, and its root-mean-square error in a change, were: density 1% low and 5% (45 cases); Young's modulus 18% low and 21% (29 cases); index 1% high and 3% (34 cases); dielectric constant κ 3% low and 37% (76 cases); Tauc gap 13% low and 23% (31 cases, and 1 with no value). Over amorphous materials of all sorts, they were 1% high and 2% for 50 bond lengths, and 1% high and 13% for 53 coordination numbers. No formation energy or thermal conductivity was compared.", "properties": {"density": {"bar": "met", "least_change_taken_as_resolved": "12%"}, "Young's modulus": {"bar": "missed, with an error in a change of 21% (23% among films), against a bar of 11% and 64% for predicting no change", "least_change_taken_as_resolved": "26%"}, "refractive index": {"bar": "missed, with an error in a change of 4.1% among films, against a bar of 3.5% and 19% for predicting no change", "least_change_taken_as_resolved": "7%"}, "dielectric constant κ": {"bar": "missed, with an error in a change of 37% (45% among films), against a bar of 15% and 90% for predicting no change", "least_change_taken_as_resolved": "57%"}, "Tauc gap": {"bar": "missed, with an error in a change of 23%, against a bar of 9% and 39% for predicting no change", "least_change_taken_as_resolved": "26%"}, "mean bond length": {"bar": "missed, with an error in a change of 2.7% among films, against a bar of 2% and 22% for predicting no change", "least_change_taken_as_resolved": "4%"}, "mean coordination number": {"bar": "missed, with an error in a change of 13% (15% among films), against a bar of 10% and 69% for predicting no change", "least_change_taken_as_resolved": "17%"}}}, "known_limit": "In the comparison with measurements, five of nine films with much La or Zr had a calculated κ of 1.6 to 1.8 times the measured one, though two of LaLuO₃ had a third too little. So a rise in κ that comes from adding either may not be real.", "atoms_in_the_cell": {"Hf": 3, "La": 12, "O": 64, "Zr": 20}, "density_g_per_cm3": 5.997, "youngs_modulus_gpa": 114.793, "mean_coordination": 6.514, "mean_bond_length_angstrom": 2.263, "formation_energy_ev_per_atom": -3.722, "static_dielectric_constant": 22.945, "refractive_index": 2.113, "tauc_gap_ev": 5.211, "bulk_modulus_gpa": 110.413, "shear_modulus_gpa": 43.262, "electronic_dielectric_constant": 4.321, "hse06_gap_between_levels_at_gamma_ev": 5.017, "failures": [], "structure_from_the_learned_potential": {"cubic_cell_side_angstrom": 11.213, "positions_angstrom": {"Hf": [[2.18, 0.252, 0.771], [3.459, 6.156, 10.56], [4.161, 9.818, 9.473]], "La": [[7.254, 0.09, 9.007], [3.474, 8.555, 2.309], [11.161, 4.127, 9.208], [9.207, 7.274, 3.626], [11.195, 3.232, 3.048], [6.696, 10.677, 4.304], [6.986, 4.517, 8.845], [3.72, 1.906, 3.518], [3.29, 5.549, 7.462], [5.849, 6.014, 5.041], [3.928, 2.626, 9.694], [0.529, 10.782, 3.956]], "O": [[10.103, 11.194, 1.447], [9.496, 11.02, 4.936], [8.695, 3.436, 10.448], [9.695, 11.13, 10.006], [5.377, 4.417, 6.684], [5.201, 10.13, 7.542], [7.255, 6.697, 8.231], [11.013, 2.081, 10.46], [2.19, 7.131, 0.623], [2.088, 3.5, 4.517], [5.066, 0.424, 10.008], [2.385, 0.768, 5.428], [7.382, 0.848, 0.022], [9.918, 5.458, 2.305], [3.788, 10.066, 0.326], [6.286, 1.224, 2.624], [2.109, 9.266, 5.257], [1.763, 10.021, 2.134], [0.031, 1.599, 7.548], [10.469, 5.594, 10.988], [2.79, 3.06, 7.654], [10.862, 8.038, 9.848], [11.173, 9.985, 7.801], [8.108, 6.099, 5.282], [4.537, 9.934, 4.33], [3.926, 1.316, 1.186], [3.189, 7.94, 9.387], [6.183, 9.647, 1.697], [6.998, 4.124, 1.725], [5.026, 1.07, 5.581], [8.502, 8.928, 8.264], [9.258, 3.431, 4.516], [1.511, 1.412, 2.338], [6.07, 2.266, 8.304], [10.595, 8.684, 5.154], [7.148, 6.867, 2.193], [9.607, 5.653, 8.17], [2.174, 1.178, 10.086], [4.977, 7.032, 0.547], [8.689, 0.337, 7.272], [9.2, 2.775, 1.821], [4.992, 7.346, 6.688], [4.192, 4.044, 2.946], [4.367, 6.502, 3.131], [7.73, 6.163, 10.762], [6.337, 3.744, 4.418], [1.37, 4.765, 2.003], [7.525, 8.991, 5.833], [4.163, 4.486, 0.35], [2.708, 6.1, 5.334], [6.006, 8.939, 9.73], [1.25, 7.231, 7.342], [0.087, 4.001, 6.713], [0.969, 10.174, 10.602], [2.032, 5.102, 9.598], [4.779, 5.268, 9.213], [8.269, 3.317, 6.929], [1.53, 7.111, 3.234], [2.631, 10.22, 8.121], [10.801, 6.032, 4.949], [7.575, 1.533, 4.992], [11.208, 1.728, 4.869], [8.538, 8.68, 11.035], [10.576, 8.161, 1.709]], "Zr": [[1.107, 7.467, 5.297], [1.245, 8.632, 8.714], [6.773, 8.017, 0.574], [7.589, 2.787, 3.283], [0.356, 0.499, 9.187], [6.438, 8.367, 7.543], [5.336, 5.261, 1.733], [9.466, 9.732, 6.581], [2.655, 5.275, 3.514], [0.443, 6.453, 1.284], [3.593, 10.49, 6.06], [10.354, 9.571, 0.247], [6.196, 2.606, 6.275], [9.335, 1.481, 0.211], [8.754, 4.799, 0.74], [9.541, 4.944, 6.143], [1.458, 2.514, 6.262], [5.602, 0.223, 0.84], [9.457, 1.708, 5.932], [8.985, 7.247, 9.382]]}}, "structure_relaxed_by_dft": {"cubic_cell_side_angstrom": 11.183, "positions_angstrom": {"Hf": [[2.176, 0.258, 0.762], [3.448, 6.153, 10.541], [4.155, 9.809, 9.449]], "La": [[7.24, 0.075, 9.0], [3.458, 8.546, 2.324], [11.142, 4.113, 9.17], [9.167, 7.264, 3.627], [11.175, 3.213, 3.027], [6.683, 10.629, 4.279], [6.981, 4.498, 8.813], [3.729, 1.889, 3.513], [3.287, 5.533, 7.446], [5.824, 5.988, 5.018], [3.911, 2.65, 9.701], [0.515, 10.749, 3.922]], "O": [[10.105, 11.18, 1.443], [9.461, 10.992, 4.908], [8.684, 3.412, 10.405], [9.681, 11.107, 9.966], [5.358, 4.399, 6.679], [5.192, 10.097, 7.534], [7.225, 6.692, 8.245], [11.023, 2.075, 10.43], [2.176, 7.134, 0.614], [2.082, 3.5, 4.51], [5.055, 0.429, 9.991], [2.373, 0.762, 5.408], [7.375, 0.841, 0.039], [9.9, 5.446, 2.294], [3.78, 10.045, 0.332], [6.255, 1.223, 2.625], [2.109, 9.23, 5.226], [1.73, 9.991, 2.104], [0.011, 1.592, 7.516], [10.41, 5.622, 10.932], [2.765, 3.057, 7.651], [10.839, 8.026, 9.835], [11.144, 9.947, 7.772], [8.079, 6.08, 5.282], [4.499, 9.956, 4.261], [3.915, 1.321, 1.184], [3.191, 7.916, 9.349], [6.182, 9.634, 1.719], [6.981, 4.114, 1.723], [5.001, 1.051, 5.596], [8.49, 8.894, 8.236], [9.228, 3.423, 4.499], [1.514, 1.41, 2.337], [6.062, 2.259, 8.3], [10.56, 8.661, 5.125], [7.114, 6.871, 2.225], [9.553, 5.626, 8.14], [2.19, 1.158, 10.047], [4.953, 7.02, 0.553], [8.653, 0.321, 7.245], [9.177, 2.773, 1.809], [4.977, 7.339, 6.659], [4.184, 4.031, 2.929], [4.353, 6.486, 3.122], [7.683, 6.141, 10.765], [6.297, 3.713, 4.409], [1.373, 4.748, 1.975], [7.51, 8.951, 5.782], [4.151, 4.465, 0.344], [2.72, 6.098, 5.312], [6.0, 8.925, 9.72], [1.228, 7.189, 7.325], [0.095, 3.995, 6.703], [0.98, 10.145, 10.565], [2.027, 5.085, 9.587], [4.77, 5.262, 9.196], [8.25, 3.293, 6.92], [1.51, 7.085, 3.213], [2.618, 10.2, 8.097], [10.771, 6.012, 4.931], [7.547, 1.517, 4.976], [11.18, 1.726, 4.851], [8.516, 8.664, 11.005], [10.536, 8.16, 1.728]], "Zr": [[1.1, 7.439, 5.282], [1.249, 8.596, 8.696], [6.746, 8.008, 0.578], [7.567, 2.772, 3.271], [0.378, 0.489, 9.146], [6.43, 8.346, 7.516], [5.324, 5.25, 1.725], [9.441, 9.698, 6.561], [2.646, 5.257, 3.496], [0.433, 6.449, 1.29], [3.583, 10.459, 6.036], [10.337, 9.544, 0.246], [6.179, 2.585, 6.274], [9.329, 1.484, 0.193], [8.741, 4.776, 0.736], [9.52, 4.926, 6.123], [1.46, 2.498, 6.242], [5.598, 0.229, 0.851], [9.431, 1.693, 5.913], [8.96, 7.208, 9.385]]}}, "run_times": ["melt and quench on the learned potential PET-MAD-S 1.6 (with VASP's single points, to correct its pressure), 6 runs (96 to 104 atoms): 6,979 to 11,351 s each on 4 vCPUs (AMD EPYC).", "r²SCAN+rVV10 relaxation in VASP, 6 runs (96 to 104 atoms): 414 to 982 s each on 16 vCPUs (AMD EPYC, Intel Xeon).", "r²SCAN response to a field in VASP, 4 runs (99 to 104 atoms): 2,636 to 5,887 s each on 16 vCPUs (AMD EPYC).", "r²SCAN+rVV10 force constants in VASP, 4 runs (99 to 104 atoms): 734 to 1,305 s each on 16 vCPUs (AMD EPYC).", "r²SCAN+rVV10 elastic constants in VASP, 5 runs (99 to 104 atoms): 1,178 to 2,283 s each on 16 vCPUs (AMD EPYC, Intel Xeon).", "HSE06 levels in VASP, 4 runs (99 to 104 atoms): 374 to 587 s each on 16 vCPUs (AMD EPYC, Intel Xeon).", "r²SCAN optical spectrum in VASP, 4 runs (99 to 104 atoms): 1,081 to 1,777 s each on 16 vCPUs (AMD EPYC, Intel Xeon).", "r²SCAN response to a field in VASP (again, by damped steps, as the Born charges had missed their sum rule) (101 atoms): 7,551 s on 16 vCPUs (AMD EPYC).", "r²SCAN+rVV10 elastic constants in VASP, with no result: 1,789 s on 16 vCPUs (AMD EPYC)."]}